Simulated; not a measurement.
{"formula": "Cu2MgSnSe4", "space_group": "P-42m", "property": "band gap", "method": {"name": "HSE06, without phonons or spin–orbit coupling, but for the values that name the coupling", "program": "dft", "known_error": "In our tests on 80 compounds of Cu or Ag, HSE06 missed the measured gap by 0.35 eV on average, and was usually too narrow."}, "notes": ["The change that spin–orbit coupling makes to the gap is from HSE06 made self-consistent with it.", "The remaining notes are on the crystal's structure and ground state.", "r²SCAN puts Cu's and Ag's filled d levels too high, so such a compound's gap is typically 0.6 to 1.1 eV too narrow, and can close."], "values": {"band_gap_eV": 0.46, "gap_type": "indirect", "valence_top_at": "Γ", "conduction_bottom_at": "A", "least_direct_gap_eV": 0.64, "least_direct_gap_at": "Γ", "band_gap_with_spin_orbit_eV": 0.4, "least_direct_gap_with_spin_orbit_eV": 0.56}, "structure": {"cell": {"a": 5.795, "c": 5.714}, "sites": [["Cu", "2e", 0.5, 0, 0], ["Mg", "1b", 0.5, 0.5, 0.5], ["Sn", "1c", 0, 0, 0.5], ["Se", "4n", 0.2518, 0.2518, 0.2259]], "relaxed_in": "r²SCAN", "starting_structure": "a calculated one from the Open Quantum Materials Database"}, "ground_state": {"method": "r²SCAN", "program": "dft", "energy_above_hull_meV_per_atom": 25, "band_gap_eV": 0.0, "band_gap_with_spin_orbit_eV": 0.0, "magnetic_order": "none"}, "run_times": {"this_property": ["HSE06 single point with band energies, 2 runs (8 atoms, 5×5×5 k-mesh): 42 s (bands at 2 k-points) and 48 s (bands at 5 k-points) on 16 vCPUs (AMD EPYC).", "HSE06 single point (8 atoms, 5×5×5 k-mesh): 39 s on 16 vCPUs (AMD EPYC).", "HSE06+SOC single point with band energies, 2 runs (8 atoms, 5×5×5 k-mesh): 2.9 min (bands at 1 k-point) and 4.5 min (bands at 5 k-points) on 32 vCPUs (AMD EPYC).", "Together these used 4.5 vCPU-hours."]}}